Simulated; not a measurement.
{"formula": "FeAs2", "space_group": "Pnnm", "property": "point defect", "of": {"defect": "Se on As's site"}, "method": {"name": "r²SCAN supercell at one k-point, searched from several starting structures in PBEsol, corrected for its size, and set against HSE06's band edges", "program": "VASP 6.6.1, with our DFT code for the band edges and the permittivity, and pydefect 0.10.1 for the correction"}, "notes": ["Charges from +1 to −1 were calculated, in a supercell of 48 atoms whose images lie 9.8 Å apart. There, at one mean-value k-point, away from Γ, VASP relaxed eleven defect structures with PBEsol, and then, with r²SCAN, the best at each charge that the defect held. A relaxation stops, often at its first step in the second functional, once it is predicted to gain under 4 meV more in the first or 8 meV in the second, and that gain is counted. One that runs out of steps may have up to 50 meV left. The size correction (after Kumagai and Oba) uses a static permittivity of 31 to 42 by axis.", "Only the nearest neighbours are listed, so longer bonds may be left out. HSE06 may make the gap of a non-magnetic compound of Fe far too wide, as it does pyrite's by over 1 eV, so levels may lie nearer one edge or both than is given. The edges' error also passes into the formation energies of charged states, and of those with a shallow or localised carrier."], "caution": "Some of these results are doubtful; see the notes after them.", "structure": {"cell": {"a": 5.25, "b": 5.966, "c": 2.873}, "sites": [["Fe", "2a", 0, 0, 0], ["As", "4g", 0.1787, 0.363, 0]], "relaxed_in": "r²SCAN", "starting_structure": "a measured one from the Crystallography Open Database"}, "values": {"host_band_gap_eV": 1.31, "stable_charges": [1, 0], "transition_levels": [{"charges": "+1/0", "above_valence_band_eV": 0.63, "below_conduction_band_eV": 0.68}], "formation_energy_with_fermi_level_at_valence_band_top_eV": {"+1": -0.38, "0": 0.25}, "formation_energy_with_fermi_level_in_mid_gap_eV": 0.25, "growth_for_these_energies": {"favours_the_defect": "most", "chemical_potentials_from_elements_at_0_K_eV": {"Se": -0.45, "As": 0.0}, "in_equilibrium_with": ["elemental As", "solid Fe₄Se₅ from our own calculations"]}, "unpaired_electrons": {"+1": 0, "0": 1}, "capture_of_a_carrier": {"charge_before": 1, "captures": "electron", "zero_phonon_line_eV": 0.68, "relaxation_energy_eV": 0.14, "mean_phonon_energy_meV": 31, "huang_rhys_factor": 4.4, "classical_barrier_to_nonradiative_capture_eV": 0.52, "emission_peak_if_radiative_eV": 0.54, "emission_width_at_300_K_eV": 0.21}}, "ground_state": {"method": "r²SCAN", "program": "our DFT code", "energy_above_hull_meV_per_atom": 0, "magnetic_order": "none"}, "notes_on_the_results": {"notes": ["Aligned by the mean electrostatic potential, HSE06's valence-band top lies 0.37 eV below r²SCAN's, and its conduction-band bottom 0.46 eV above r²SCAN's, whose gap is 0.48 eV with the supercell's settings. Unless it is said below, a deep level stays put while those edges move, so its depth changes by that edge's shift.", "No negative state was found to be stable in the gap (though the crossing (0/−1) lies only 0.15 eV inside the conduction band).", "At a charge of +1, it has 3 Fe at 2.33 to 2.38 Å and 3 As at 2.55 to 2.92 Å, where As had 3 Fe at 2.36 Å and 3 As at 2.49 to 2.87 Å. At a charge of 0, with one unpaired electron and 56% of the atoms' spin on two Fe, it has 3 Fe at 2.34 to 2.40 Å and 3 As at 2.55 to 2.92 Å, where As had 3 Fe at 2.36 Å and 3 As at 2.49 to 2.87 Å.", "At a charge of +1 the defect can capture an electron from the conduction-band bottom, which frees 0.68 eV. The atoms then move, by 0.9 amu^½ Å in mass-weighted distance, and give 0.14 eV to phonons, so the emission peaks at 0.54 eV. Of that relaxation, 0.03 eV is the correction for the cell's size, mostly for the ions' polarisation beyond it. The motion and its forces are only those within the cell. By the forces that set off that motion, the phonons' mean energy is 31 meV, and so the Huang–Rhys factor is 4.4. That makes the band 0.16 eV wide at half its height in the cold, and 0.21 eV at 300 K. The two states' parabolas cross 0.52 eV up, which is the classical barrier to capture without light. Any error in HSE06's gap passes into these energies. Stiff modes rule the phonons' mean energy, so the Huang–Rhys factor is a lower bound. In our tests in GaN, this method's emission peaks were 0.15 to 0.9 eV too low.", "These numbers aren't settled, and are only for information. With the Fermi level at the valence-band top, the formation energy came out at 1.70 eV at a charge of −1.", "With the Fermi level less than 0.38 eV above the valence-band top its energy is below zero, so it would form until it had pushed the Fermi level back.", "The remaining notes are on the crystal's structure and ground state.", "At its size, the gap in r²SCAN is typically 20 to 40% too narrow, by our tests, and can be under half the real one."], "on_the_method": {"known_error": "Twenty donors' levels were 0.15 eV from measured ones on average, but the seven deeper than 0.1 eV were 0.4 off and the worst 1.4; formation energies were 0.5 eV off for Schottky and Frenkel pairs, nearly all in halides, and a like calculation of neutral oxygen vacancies was 0.8 eV off."}}, "run_times": {"this_property": ["Our DFT code, r²SCAN single point (6 atoms, 108 k-points): 5 s on 4 vCPUs (AMD EPYC).", "Our DFT code, HSE06 single point with band energies (6 atoms, 250 k-points, bands at 5 k-points): 1.9 min on 16 vCPUs (AMD EPYC).", "Our DFT code, r²SCAN single point with band energies (6 atoms, 250 k-points, bands at 4 k-points): 8 s on 4 vCPUs (AMD EPYC).", "Our DFT code, r²SCAN DFPT Γ-point phonons, permittivity and Born charges with their ground state (6 atoms, 440 k-points, further k-points of its own for the field's response): 33 s on 16 vCPUs (AMD EPYC).", "pydefect, finite-size charge corrections, 21 runs: 1 to 3 s each on 4 vCPUs (AMD EPYC), summing to 45 s.", "Its runs, timed or not, include those on the perfect crystal, and any on an element, but not those behind its hull of competing phases."]}}